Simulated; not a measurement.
{"formula": "ScIrSn", "space_group": "P6_3/mmc", "property": "Mössbauer parameters", "of": {"nucleus": "193Ir"}, "method": {"name": "r²SCAN", "program": "dft", "known_error": "These runs use's own PAW data, which differ from the ground state's."}, "notes": ["Spin–orbit coupling is left out, which can move the gradients at and beside Ir and Sn. In our tests it moved some heavy elements' by next to nothing, and Bi's in Bi₂Se₃ by over half.", "The line was fitted to shifts from −2.26 to +0.26 mm/s, so one outside that range may be further off."], "values": {"sites": {"Ir": {"isomer_shift_mm_per_s": 0.28, "quadrupole_splitting_mm_per_s": 5.43, "Vzz_1e21_V_per_m2": 35.2, "asymmetry": 0, "Vzz_axis": "along c"}}}, "structure": {"cell": {"a": 4.596, "c": 6.075}, "sites": [["Sc", "2a", 0, 0, 0], ["Ir", "2c", "1/3", "2/3", 0.25], ["Sn", "2d", "1/3", "2/3", 0.75]], "relaxed_in": "r²SCAN", "starting_structure": "a calculated one from the Alexandria database"}, "ground_state": {"method": "r²SCAN", "program": "dft", "energy_above_hull_meV_per_atom": 61, "magnetic_order": "none"}, "notes_on_the_results": {"notes": ["The parameters are for atoms at rest. Velocities are for the γ ray of 73 keV. The splitting has the sign of eQVzz, for the ground level's tabulated quadrupole moment Q of +751 mb (Stone, IAEA, INDC(NDS)-0833, 2021).", "By Löwdin's projections in the DFT code, Ir's d orbitals hold 8.23 electrons, and dxy + dx²−y² − (dxz + dyz)/2 − dz² is −0.03, with z along the axis of Vzz. These counts move charge from anions to cations, so they compare only between sites with like neighbours, and to about 0.03 electron. A positive imbalance makes Vzz more positive, but uneven p orbitals, which aren't counted, often outweigh it.", "The isomer shift is against Ir metal, from the density at the nucleus by a straight line that is fitted to the measured shifts of 7 sites. So few sites make the known error itself unsure, and five of them are complex ions, which we calculated in salts of our own choice.", "The remaining notes are on the crystal's structure and ground state.", "The crystal lies 61 meV per atom above another structure of this formula, one built by analogy with a form of LuIrSn, in space group P-62m."]}, "run_times": {"this_property": ["r²SCAN single point with electric field gradients (6 atoms, 4,536 k-points): 82 s on 4 vCPUs (Intel Xeon).", "r²SCAN single point with electric field gradients on a coarser k-mesh as a check (6 atoms, 2,156 k-points): 18 s on 4 vCPUs (Intel Xeon).", "r²SCAN single point (6 atoms, 968 k-points): 13 s on 4 vCPUs (Intel Xeon).", "Together these used 7.5 vCPU-minutes."]}}